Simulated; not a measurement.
{"formula": "EuMg2Bi2", "space_group": "P-3m1", "property": "a calculation that gave no result", "of": {"calculation": "magnetocrystalline anisotropy", "settings": {"functional": "r2SCAN", "self-consistent": true}}, "method": {"name": "magnetocrystalline anisotropy, for the crystal as relaxed in r²SCAN+rVV10", "program": "dft"}, "notes": ["The remaining notes are on the crystal's structure and ground state.", "r²SCAN can make the volume of a compound of divalent Eu 5% too small.", "r²SCAN puts europium's filled 4f states too high, so the real gap may be much wider than r²SCAN's.", "With spin–orbit coupling a gap in r²SCAN+rVV10 is usually too narrow, so it needn't be nearer the real one than the gap without.", "r²SCAN+rVV10 can choose the wrong magnetic order, or give one to a crystal that really has none."], "structure": {"cell": {"a": 4.773, "c": 7.8}, "sites": [["Eu", "1a", 0, 0, 0], ["Mg", "2d", "1/3", "2/3", 0.372], ["Bi", "2d", "1/3", "2/3", 0.7521]], "relaxed_in": "r²SCAN+rVV10", "starting_structure": "a measured one from the Crystallography Open Database"}, "ground_state": {"method": "r²SCAN+rVV10", "program": "dft", "energy_above_hull_meV_per_atom": 0, "magnetic_order": "antiferromagnetic"}, "notes_on_the_results": {"notes": ["The anisotropy is not settled, since in the self-consistent runs with spin–orbit coupling it has next to no gap. Second variation gives K = −0.54 MJ/m³, which isn't given as a value. Spin–orbit coupling is added to the collinear state by second variation. In r²SCAN the spin moments within atomic spheres are Eu ±6.95 μB. Without spin–orbit coupling, and on a rough k-mesh, the gap is about 0.3 eV. The finest k-mesh has 576 points, with 170 empty bands and a smearing of 0.05 eV."]}, "run_times": {"this_calculation": ["r²SCAN single point with force-theorem magnetic anisotropy (10 atoms, 72 k-points, spin-polarised): 53 s on 4 vCPUs (AMD EPYC).", "r²SCAN single point with force-theorem magnetic anisotropy (10 atoms, 72 k-points, 576-point k-mesh for the non-self-consistent bands, spin-polarised): 60 s on 16 vCPUs (AMD EPYC).", "pymatgen, Ewald sums of magnetic dipoles: 1 s on 4 vCPUs (Intel Xeon).", "r²SCAN+SOC single point (10 atoms, 576 k-points): 3.7 min on 16 vCPUs (AMD EPYC).", "Together these used 79 vCPU-minutes."]}}